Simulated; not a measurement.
{"material": "amorphous Nb₀.₇La₀.₃O₂.₂ on 4H-SiC", "family": "amorphous insulators on GaN and silicon carbide", "design": {"channel": "4H-SiC", "host": "Nb", "guest": "La", "share": 0.3, "nitrogen": 0}, "what": "one periodic stack of amorphous Nb₀.₇La₀.₃O₂.₂ and 4H-SiC(0001), with two interfaces", "formula": "La9Nb21C120H24O78Si120", "method": "Quenched from the melt with the learned potential PET-MAD, and partly relaxed in r²SCAN with the channel's inner planes held. The barriers use this stack's line-up, HSE06 edges for the channel, and dielectric-dependent PBE0 edges for the vibrating glass. The channel is two mirrored halves, whose backs are capped with hydrogen and face each other across a gap.", "check_against_measurements": {"summary": "Barriers for holes were compared with 18 photoemission values from three groups, mostly of simple oxides on GaN. A change of insulator within one group's values was 0.63 eV off, against 1.03 eV for predicting no change, but among the metal oxides alone it was hardly better than predicting no change. Barriers for electrons failed the same check (1.6 eV off, no better than no change), and oxynitrides, the interface's own dipole and the other properties are unchecked.", "properties": {"barrier for holes": {"bar": "missed, with an error in a change of 0.63 eV, where 0.5 was allowed and predicting no change gives 1.03", "least_change_taken_as_resolved": "0.65 eV"}}, "failed": {"barrier for electrons": "an error in a change of 1.63 eV, against a bar of 0.50 and 1.60 for predicting no change"}}, "known_limit": "Against 12 measured cases on GaN and SiC, ten of this method's conduction edges were within about 0.8 eV, as often high as low. MgO's was about 3 eV too low, and that of an oxide of Al and Ti 1.5 eV too high. So a change in the barrier for electrons between insulators was no better than predicting none.", "caveats": ["By our own rule, a cell is partly crystallised if its cations' strongest Bragg peak is over half a perfect crystal's. Glassy ones have 0.15 to 0.4 of it, and some lie between.", "The hybrid's gaps of these glasses can miss those of real films by about 2 eV either way. Silica's is 9.9 eV against a measured 8.9 (Afanas'ev and Stesmans, 2000), and MgO's barriers on GaN are 2.3 eV for holes and 0.1 for electrons, against a measured 1.2 and 2.8 (Supardan and colleagues, 2019)."], "quench_ps": 13.8, "partly_crystallised": false, "strongest_bragg_peak_of_the_cations": 0.307, "barriers_ev": {"electrons": -0.097, "holes": 2.363}, "r2scan_gap_at_one_k_point_ev": 1.769, "largest_force_left_ev_angstrom": 0.155, "structure_from_learned_potential": {"lattice_angstrom": [[9.228, 5.328, 0.0], [-9.228, 5.328, 0.0], [0.0, 0.0, 46.489]], "sites_fractional": [["Si", 0.9958, 0.4981, 0.5892], ["Si", 0.1647, 0.8328, 0.5893], ["Si", 0.998, 0.9989, 0.5897], ["Si", 0.1603, 0.3282, 0.5905], ["Si", 0.332, 0.669, 0.5889], ["Si", 0.3343, 0.1662, 0.5898], ["Si", 0.4994, 0.4997, 0.5916], ["Si", 0.665, 0.8351, 0.5893], ["Si", 0.4982, 0.0001, 0.5871], ["Si", 0.6602, 0.3287, 0.59], ["Si", 0.8313, 0.6625, 0.5915], ["Si", 0.8318, 0.1658, 0.5893], ["C", 0.1639, 0.6657, 0.576], ["C", 0.3301, 0.9983, 0.5755], ["C", 0.1661, 0.1649, 0.5766], ["C", 0.3302, 0.4985, 0.578], ["C", 0.499, 0.8329, 0.575], ["C", 0.4977, 0.3339, 0.576], ["C", 0.6663, 0.6673, 0.5774], ["C", 0.8321, 0.9994, 0.5759], ["C", 0.6662, 0.1664, 0.5756], ["C", 0.8287, 0.4965, 0.5765], ["C", 0.9971, 0.8314, 0.5769], ["C", 0.9977, 0.333, 0.576], ["Si", 0.1661, 0.6665, 0.5353], ["Si", 0.3323, 0.9997, 0.5351], ["Si", 0.1668, 0.1665, 0.5357], ["Si", 0.3328, 0.4994, 0.5361], ["Si", 0.5, 0.8331, 0.5348], ["Si", 0.4996, 0.3338, 0.5356], ["Si", 0.6668, 0.6666, 0.5361], ["Si", 0.833, 0.9997, 0.5353], ["Si", 0.6671, 0.1671, 0.5351], ["Si", 0.8321, 0.4993, 0.5357], ["Si", 0.9992, 0.8329, 0.5358], ["Si", 0.9996, 0.3334, 0.5354], ["C", 0.1667, 0.5, 0.5219], ["C", 0.3333, 0.8333, 0.5219], ["C", 0.1667, 1.0, 0.5219], ["C", 0.3333, 0.3333, 0.5219], ["C", 0.5, 0.6667, 0.5219], ["C", 0.5, 0.1667, 0.5219], ["C", 0.6667, 0.5, 0.5219], ["C", 0.8333, 0.8333, 0.5219], ["C", 0.6667, 1.0, 0.5219], ["C", 0.8333, 0.3333, 0.5219], ["C", 0.0, 0.6667, 0.5219], ["C", 0.0, 0.1667, 0.5219], ["Si", 0.1667, 0.5, 0.4812], ["Si", 0.3333, 0.8333, 0.4812], ["Si", 0.1667, 1.0, 0.4812], ["Si", 0.3333, 0.3333, 0.4812], ["Si", 0.5, 0.6667, 0.4812], ["Si", 0.5, 0.1667, 0.4812], ["Si", 0.6667, 0.5, 0.4812], ["Si", 0.8333, 0.8333, 0.4812], ["Si", 0.6667, 1.0, 0.4812], ["Si", 0.8333, 0.3333, 0.4812], ["Si", 0.0, 0.6667, 0.4812], ["Si", 0.0, 0.1667, 0.4812], ["C", 0.1667, 0.6667, 0.4676], ["C", 0.3333, 0.0, 0.4676], ["C", 0.1667, 0.1667, 0.4676], ["C", 0.3333, 0.5, 0.4676], ["C", 0.5, 0.8333, 0.4676], ["C", 0.5, 0.3333, 0.4676], ["C", 0.6667, 0.6667, 0.4676], ["C", 0.8333, 0.0, 0.4676], ["C", 0.6667, 0.1667, 0.4676], ["C", 0.8333, 0.5, 0.4676], ["C", 0.0, 0.8333, 0.4676], ["C", 0.0, 0.3333, 0.4676], ["Si", 0.1667, 0.6667, 0.427], ["Si", 0.3333, 0.0, 0.427], ["Si", 0.1667, 0.1667, 0.427], ["Si", 0.3333, 0.5, 0.427], ["Si", 0.5, 0.8333, 0.427], ["Si", 0.5, 0.3333, 0.427], ["Si", 0.6667, 0.6667, 0.427], ["Si", 0.8333, 0.0, 0.427], ["Si", 0.6667, 0.1667, 0.427], ["Si", 0.8333, 0.5, 0.427], ["Si", 0.0, 0.8333, 0.427], ["Si", 0.0, 0.3333, 0.427], ["C", 1.0, 0.5, 0.4136], ["C", 0.1667, 0.8333, 0.4136], ["C", 0.0, 0.0, 0.4136], ["C", 0.1667, 0.3333, 0.4136], ["C", 0.3333, 0.6667, 0.4136], ["C", 0.3333, 0.1667, 0.4136], ["C", 0.5, 0.5, 0.4136], ["C", 0.6667, 0.8333, 0.4136], ["C", 0.5, 1.0, 0.4136], ["C", 0.6667, 0.3333, 0.4136], ["C", 0.8333, 0.6667, 0.4136], ["C", 0.8333, 0.1667, 0.4136], ["Si", 1.0, 0.5, 0.3728], ["Si", 0.1667, 0.8333, 0.3728], ["Si", 0.0, 0.0, 0.3728], ["Si", 0.1667, 0.3333, 0.3728], ["Si", 0.3333, 0.6667, 0.3728], ["Si", 0.3333, 0.1667, 0.3728], ["Si", 0.5, 0.5, 0.3728], ["Si", 0.6667, 0.8333, 0.3728], ["Si", 0.5, 1.0, 0.3728], ["Si", 0.6667, 0.3333, 0.3728], ["Si", 0.8333, 0.6667, 0.3728], ["Si", 0.8333, 0.1667, 0.3728], ["C", 0.1667, 0.6667, 0.3593], ["C", 0.3333, 0.0, 0.3593], ["C", 0.1667, 0.1667, 0.3593], ["C", 0.3333, 0.5, 0.3593], ["C", 0.5, 0.8333, 0.3593], ["C", 0.5, 0.3333, 0.3593], ["C", 0.6667, 0.6667, 0.3593], ["C", 0.8333, 0.0, 0.3593], ["C", 0.6667, 0.1667, 0.3593], ["C", 0.8333, 0.5, 0.3593], ["C", 0.0, 0.8333, 0.3593], ["C", 0.0, 0.3333, 0.3593], ["H", 0.1667, 0.6667, 0.3363], ["H", 0.3333, 0.0, 0.3363], ["H", 0.1667, 0.1667, 0.3363], ["H", 0.3333, 0.5, 0.3363], ["H", 0.5, 0.8333, 0.3363], ["H", 0.5, 0.3333, 0.3363], ["H", 0.6667, 0.6667, 0.3363], ["H", 0.8333, 0.0, 0.3363], ["H", 0.6667, 0.1667, 0.3363], ["H", 0.8333, 0.5, 0.3363], ["H", 0.0, 0.8333, 0.3363], ["H", 0.0, 0.3333, 0.3363], ["Si", 0.0002, 0.5022, 0.0015], ["Si", 0.1689, 0.8358, 0.0006], ["Si", 0.0028, 0.0005, 0.9963], ["Si", 0.1648, 0.3365, 0.0001], ["Si", 0.3329, 0.669, 0.0007], ["Si", 0.3344, 0.1696, 0.9994], ["Si", 0.4999, 0.5034, 0.9997], ["Si", 0.6655, 0.8337, 0.9988], ["Si", 0.4985, 0.0013, 0.9999], ["Si", 0.6666, 0.3348, 0.0001], ["Si", 0.8299, 0.6657, 0.9996], ["Si", 0.8333, 0.1681, 0.9991], ["C", 0.1676, 0.6688, 0.0142], ["C", 0.3339, 0.0027, 0.0137], ["C", 0.1655, 0.1685, 0.0122], ["C", 0.3326, 0.5017, 0.0134], ["C", 0.5003, 0.8351, 0.0132], ["C", 0.5008, 0.3368, 0.013], ["C", 0.6654, 0.6686, 0.0134], ["C", 0.8345, 0.9999, 0.0115], ["C", 0.6658, 0.1673, 0.013], ["C", 0.8326, 0.5006, 0.0136], ["C", 0.9999, 0.8341, 0.0123], ["C", 0.9987, 0.3342, 0.0137], ["Si", 0.1669, 0.6672, 0.0546], ["Si", 0.3335, 0.0006, 0.0542], ["Si", 0.1659, 0.1665, 0.0534], ["Si", 0.3333, 0.5001, 0.0542], ["Si", 0.5003, 0.8337, 0.0541], ["Si", 0.5001, 0.3341, 0.0539], ["Si", 0.6665, 0.6673, 0.054], ["Si", 0.8339, 0.9997, 0.0531], ["Si", 0.6664, 0.1666, 0.0539], ["Si", 0.833, 0.5001, 0.0542], ["Si", 0.9999, 0.834, 0.0535], ["Si", 0.9996, 0.333, 0.0543], ["C", 0.1667, 0.5, 0.0676], ["C", 0.3333, 0.8333, 0.0676], ["C", 0.1667, 1.0, 0.0676], ["C", 0.3333, 0.3333, 0.0676], ["C", 0.5, 0.6667, 0.0676], ["C", 0.5, 0.1667, 0.0676], ["C", 0.6667, 0.5, 0.0676], ["C", 0.8333, 0.8333, 0.0676], ["C", 0.6667, 1.0, 0.0676], ["C", 0.8333, 0.3333, 0.0676], ["C", 0.0, 0.6667, 0.0676], ["C", 0.0, 0.1667, 0.0676], ["Si", 0.1667, 0.5, 0.1083], ["Si", 0.3333, 0.8333, 0.1083], ["Si", 0.1667, 1.0, 0.1083], ["Si", 0.3333, 0.3333, 0.1083], ["Si", 0.5, 0.6667, 0.1083], ["Si", 0.5, 0.1667, 0.1083], ["Si", 0.6667, 0.5, 0.1083], ["Si", 0.8333, 0.8333, 0.1083], ["Si", 0.6667, 1.0, 0.1083], ["Si", 0.8333, 0.3333, 0.1083], ["Si", 0.0, 0.6667, 0.1083], ["Si", 0.0, 0.1667, 0.1083], ["C", 0.1667, 0.6667, 0.1219], ["C", 0.3333, 0.0, 0.1219], ["C", 0.1667, 0.1667, 0.1219], ["C", 0.3333, 0.5, 0.1219], ["C", 0.5, 0.8333, 0.1219], ["C", 0.5, 0.3333, 0.1219], ["C", 0.6667, 0.6667, 0.1219], ["C", 0.8333, 0.0, 0.1219], ["C", 0.6667, 0.1667, 0.1219], ["C", 0.8333, 0.5, 0.1219], ["C", 0.0, 0.8333, 0.1219], ["C", 0.0, 0.3333, 0.1219], ["Si", 0.1667, 0.6667, 0.1625], ["Si", 0.3333, 0.0, 0.1625], ["Si", 0.1667, 0.1667, 0.1625], ["Si", 0.3333, 0.5, 0.1625], ["Si", 0.5, 0.8333, 0.1625], ["Si", 0.5, 0.3333, 0.1625], ["Si", 0.6667, 0.6667, 0.1625], ["Si", 0.8333, 0.0, 0.1625], ["Si", 0.6667, 0.1667, 0.1625], ["Si", 0.8333, 0.5, 0.1625], ["Si", 0.0, 0.8333, 0.1625], ["Si", 0.0, 0.3333, 0.1625], ["C", 1.0, 0.5, 0.1759], ["C", 0.1667, 0.8333, 0.1759], ["C", 0.0, 0.0, 0.1759], ["C", 0.1667, 0.3333, 0.1759], ["C", 0.3333, 0.6667, 0.1759], ["C", 0.3333, 0.1667, 0.1759], ["C", 0.5, 0.5, 0.1759], ["C", 0.6667, 0.8333, 0.1759], ["C", 0.5, 1.0, 0.1759], ["C", 0.6667, 0.3333, 0.1759], ["C", 0.8333, 0.6667, 0.1759], ["C", 0.8333, 0.1667, 0.1759], ["Si", 1.0, 0.5, 0.2166], ["Si", 0.1667, 0.8333, 0.2166], ["Si", 0.0, 0.0, 0.2166], ["Si", 0.1667, 0.3333, 0.2166], ["Si", 0.3333, 0.6667, 0.2166], ["Si", 0.3333, 0.1667, 0.2166], ["Si", 0.5, 0.5, 0.2166], ["Si", 0.6667, 0.8333, 0.2166], ["Si", 0.5, 1.0, 0.2166], ["Si", 0.6667, 0.3333, 0.2166], ["Si", 0.8333, 0.6667, 0.2166], ["Si", 0.8333, 0.1667, 0.2166], ["C", 0.1667, 0.6667, 0.2302], ["C", 0.3333, 0.0, 0.2302], ["C", 0.1667, 0.1667, 0.2302], ["C", 0.3333, 0.5, 0.2302], ["C", 0.5, 0.8333, 0.2302], ["C", 0.5, 0.3333, 0.2302], ["C", 0.6667, 0.6667, 0.2302], ["C", 0.8333, 0.0, 0.2302], ["C", 0.6667, 0.1667, 0.2302], ["C", 0.8333, 0.5, 0.2302], ["C", 0.0, 0.8333, 0.2302], ["C", 0.0, 0.3333, 0.2302], ["H", 0.1667, 0.6667, 0.2532], ["H", 0.3333, 0.0, 0.2532], ["H", 0.1667, 0.1667, 0.2532], ["H", 0.3333, 0.5, 0.2532], ["H", 0.5, 0.8333, 0.2532], ["H", 0.5, 0.3333, 0.2532], ["H", 0.6667, 0.6667, 0.2532], ["H", 0.8333, 0.0, 0.2532], ["H", 0.6667, 0.1667, 0.2532], ["H", 0.8333, 0.5, 0.2532], ["H", 0.0, 0.8333, 0.2532], ["H", 0.0, 0.3333, 0.2532], ["O", 0.7175, 0.7569, 0.7116], ["O", 0.0155, 0.5101, 0.9663], ["Nb", 0.1451, 0.5021, 0.9386], ["Nb", 0.6599, 0.3542, 0.9245], ["La", 0.6341, 0.1265, 0.716], ["La", 0.2167, 0.2038, 0.9305], ["O", 0.4275, 0.3891, 0.7006], ["La", 0.271, 0.4965, 0.6966], ["O", 0.9189, 0.5865, 0.8553], ["O", 0.3782, 0.4896, 0.8154], ["O", 0.0255, 0.2901, 0.7887], ["Nb", 0.4891, 0.1486, 0.6513], ["O", 0.7844, 0.4003, 0.8083], ["O", 0.0131, 0.3816, 0.9121], ["O", 0.9519, 0.0917, 0.9018], ["O", 0.8417, 0.1624, 0.6246], ["O", 0.5818, 0.6837, 0.7666], ["O", 0.4318, 0.1941, 0.8126], ["O", 0.0261, 0.356, 0.7251], ["O", 0.0154, 0.9997, 0.9611], ["Nb", 0.9606, 0.8374, 0.7101], ["O", 0.3393, 0.1741, 0.9649], ["O", 0.8275, 0.9892, 0.8458], ["O", 0.8604, 0.6871, 0.7984], ["O", 0.6, 0.4035, 0.8552], ["O", 0.0214, 0.5538, 0.77], ["O", 0.5053, 0.984, 0.6725], ["O", 0.0254, 0.9526, 0.8282], ["O", 0.3198, 0.5187, 0.9186], ["O", 0.3511, 0.159, 0.6247], ["La", 0.8053, 0.1725, 0.8149], ["O", 0.3444, 0.6986, 0.6242], ["O", 0.1615, 0.6405, 0.6746], ["La", 0.742, 0.0435, 0.9255], ["O", 0.8167, 0.6557, 0.9651], ["O", 0.8386, 0.6511, 0.6264], ["La", 0.4265, 0.1588, 0.8686], ["O", 0.691, 0.6818, 0.8375], ["O", 0.6387, 0.3065, 0.6248], ["O", 0.3369, 0.1149, 0.6796], ["O", 0.7812, 0.9357, 0.7875], ["O", 0.4767, 0.8266, 0.9182], ["O", 0.2988, 0.9331, 0.8394], ["Nb", 0.9655, 0.1351, 0.713], ["O", 0.6516, 0.847, 0.6253], ["Nb", 0.3389, 0.8696, 0.9361], ["O", 0.4377, 0.1396, 0.7397], ["O", 0.8368, 0.503, 0.9094], ["O", 0.4867, 0.9908, 0.9643], ["O", 0.169, 0.6793, 0.9203], ["O", 0.158, 0.8221, 0.6253], ["O", 0.5534, 0.8809, 0.7299], ["O", 0.4658, 0.7903, 0.8263], ["O", 0.8395, 0.1337, 0.6818], ["O", 0.3073, 0.9866, 0.9131], ["Nb", 0.52, 0.2484, 0.7784], ["O", 0.1636, 0.3547, 0.9642], ["O", 0.1647, 0.2038, 0.7266], ["Nb", 0.4532, 0.9552, 0.8202], ["O", 0.9218, 0.6891, 0.6788], ["O", 0.7126, 0.355, 0.7526], ["Nb", 0.5057, 0.6601, 0.9366], ["O", 0.2053, 0.1598, 0.876], ["Nb", 0.7508, 0.5259, 0.8335], ["Nb", 0.3297, 0.1978, 0.715], ["O", 0.6112, 0.678, 0.9055], ["La", 0.975, 0.7538, 0.9304], ["Nb", 0.497, 0.8275, 0.649], ["O", 0.1826, 0.5566, 0.8641], ["O", 0.497, 0.0016, 0.6223], ["Nb", 0.4448, 0.4994, 0.7795], ["O", 0.1482, 0.932, 0.7169], ["O", 0.4987, 0.5198, 0.9642], ["Nb", 0.0077, 0.0221, 0.8698], ["O", 0.6439, 0.1915, 0.9079], ["O", 0.8813, 0.6665, 0.7385], ["O", 0.991, 0.0074, 0.6251], ["O", 0.6489, 0.8237, 0.9629], ["O", 0.8082, 0.0953, 0.7387], ["O", 0.1827, 0.8365, 0.9652], ["O", 0.6676, 0.3371, 0.9647], ["Nb", 0.6985, 0.8559, 0.7429], ["O", 0.9719, 0.9966, 0.6833], ["Nb", 0.9968, 0.479, 0.8759], ["Nb", 0.0901, 0.427, 0.7617], ["O", 0.5105, 0.5045, 0.6264], ["Nb", 0.8342, 0.5426, 0.7692], ["Nb", 0.0432, 0.6663, 0.6506], ["O", 0.4869, 0.3326, 0.9116], ["Nb", 0.835, 0.8542, 0.8169], ["O", 0.5626, 0.0815, 0.7853], ["O", 0.5907, 0.0837, 0.8453], ["O", 0.2915, 0.5147, 0.7544], ["O", 0.9765, 0.8568, 0.8861], ["O", 0.6126, 0.4676, 0.7886], ["O", 0.3299, 0.6703, 0.9648], ["La", 0.4367, 0.6189, 0.8593], ["O", 0.3856, 0.3145, 0.7618], ["O", 0.998, 0.5098, 0.6249], ["O", 0.6159, 0.2848, 0.6779], ["O", 0.8321, 0.1712, 0.9644], ["La", 0.6474, 0.5391, 0.6649], ["O", 0.9267, 0.9583, 0.7374], ["O", 0.1094, 0.2768, 0.6784], ["Nb", 0.9796, 0.1479, 0.6495], ["O", 0.1315, 0.3018, 0.6251], ["O", 0.4816, 0.6901, 0.6741], ["O", 0.9053, 0.3138, 0.8563]]}, "structure_after_r2scan": {"lattice_angstrom": [[9.228, 5.328, 0.0], [-9.228, 5.328, 0.0], [0.0, 0.0, 46.489]], "sites_fractional": [["Si", 0.9974, 0.4966, 0.5885], ["Si", 0.1663, 0.832, 0.5892], ["Si", 0.0006, 0.999, 0.5892], ["Si", 0.1643, 0.3302, 0.5897], ["Si", 0.3345, 0.669, 0.5889], ["Si", 0.3365, 0.1658, 0.5899], ["Si", 0.5017, 0.5002, 0.5918], ["Si", 0.6675, 0.8349, 0.5889], ["Si", 0.4992, 0.9997, 0.5871], ["Si", 0.6625, 0.3282, 0.5905], ["Si", 0.8343, 0.6633, 0.5911], ["Si", 0.8355, 0.1658, 0.5896], ["C", 0.1659, 0.6652, 0.576], ["C", 0.3315, 0.998, 0.5755], ["C", 0.1688, 0.1657, 0.5765], ["C", 0.3331, 0.4995, 0.5777], ["C", 0.5009, 0.8332, 0.5751], ["C", 0.5001, 0.3338, 0.5765], ["C", 0.6683, 0.6672, 0.5773], ["C", 0.8341, 0.9994, 0.5758], ["C", 0.6686, 0.166, 0.5761], ["C", 0.8301, 0.4958, 0.5765], ["C", 0.9997, 0.8318, 0.5766], ["C", 0.9998, 0.3323, 0.5757], ["Si", 0.1665, 0.6664, 0.5353], ["Si", 0.3323, 0.9995, 0.5351], ["Si", 0.1675, 0.1665, 0.5356], ["Si", 0.3333, 0.4996, 0.536], ["Si", 0.5002, 0.8331, 0.5348], ["Si", 0.5001, 0.3337, 0.5358], ["Si", 0.6672, 0.6666, 0.536], ["Si", 0.8333, 0.9997, 0.5353], ["Si", 0.6676, 0.1671, 0.5353], ["Si", 0.8319, 0.4988, 0.5357], ["Si", 0.9997, 0.833, 0.5356], ["Si", 0.9997, 0.3331, 0.5352], ["C", 0.1667, 0.5, 0.5219], ["C", 0.3333, 0.8333, 0.5219], ["C", 0.1667, 1.0, 0.5219], ["C", 0.3333, 0.3333, 0.5219], ["C", 0.5, 0.6667, 0.5219], ["C", 0.5, 0.1667, 0.5219], ["C", 0.6667, 0.5, 0.5219], ["C", 0.8333, 0.8333, 0.5219], ["C", 0.6667, 1.0, 0.5219], ["C", 0.8333, 0.3333, 0.5219], ["C", 0.0, 0.6667, 0.5219], ["C", 0.0, 0.1667, 0.5219], ["Si", 0.1667, 0.5, 0.4812], ["Si", 0.3333, 0.8333, 0.4812], ["Si", 0.1667, 1.0, 0.4812], ["Si", 0.3333, 0.3333, 0.4812], ["Si", 0.5, 0.6667, 0.4812], ["Si", 0.5, 0.1667, 0.4812], ["Si", 0.6667, 0.5, 0.4812], ["Si", 0.8333, 0.8333, 0.4812], ["Si", 0.6667, 1.0, 0.4812], ["Si", 0.8333, 0.3333, 0.4812], ["Si", 0.0, 0.6667, 0.4812], ["Si", 0.0, 0.1667, 0.4812], ["C", 0.1667, 0.6667, 0.4676], ["C", 0.3333, 0.0, 0.4676], ["C", 0.1667, 0.1667, 0.4676], ["C", 0.3333, 0.5, 0.4676], ["C", 0.5, 0.8333, 0.4676], ["C", 0.5, 0.3333, 0.4676], ["C", 0.6667, 0.6667, 0.4676], ["C", 0.8333, 0.0, 0.4676], ["C", 0.6667, 0.1667, 0.4676], ["C", 0.8333, 0.5, 0.4676], ["C", 0.0, 0.8333, 0.4676], ["C", 0.0, 0.3333, 0.4676], ["Si", 0.1667, 0.6667, 0.427], ["Si", 0.3333, 0.0, 0.427], ["Si", 0.1667, 0.1667, 0.427], ["Si", 0.3333, 0.5, 0.427], ["Si", 0.5, 0.8333, 0.427], ["Si", 0.5, 0.3333, 0.427], ["Si", 0.6667, 0.6667, 0.427], ["Si", 0.8333, 0.0, 0.427], ["Si", 0.6667, 0.1667, 0.427], ["Si", 0.8333, 0.5, 0.427], ["Si", 0.0, 0.8333, 0.427], ["Si", 0.0, 0.3333, 0.427], ["C", 1.0, 0.5, 0.4136], ["C", 0.1667, 0.8333, 0.4136], ["C", 0.0, 0.0, 0.4136], ["C", 0.1667, 0.3333, 0.4136], ["C", 0.3333, 0.6667, 0.4136], ["C", 0.3333, 0.1667, 0.4136], ["C", 0.5, 0.5, 0.4136], ["C", 0.6667, 0.8333, 0.4136], ["C", 0.5, 1.0, 0.4136], ["C", 0.6667, 0.3333, 0.4136], ["C", 0.8333, 0.6667, 0.4136], ["C", 0.8333, 0.1667, 0.4136], ["Si", 1.0, 0.5, 0.3728], ["Si", 0.1667, 0.8333, 0.3728], ["Si", 0.0, 0.0, 0.3728], ["Si", 0.1667, 0.3333, 0.3728], ["Si", 0.3333, 0.6667, 0.3728], ["Si", 0.3333, 0.1667, 0.3728], ["Si", 0.5, 0.5, 0.3728], ["Si", 0.6667, 0.8333, 0.3728], ["Si", 0.5, 1.0, 0.3728], ["Si", 0.6667, 0.3333, 0.3728], ["Si", 0.8333, 0.6667, 0.3728], ["Si", 0.8333, 0.1667, 0.3728], ["C", 0.1667, 0.6667, 0.3593], ["C", 0.3333, 0.0, 0.3593], ["C", 0.1667, 0.1667, 0.3593], ["C", 0.3333, 0.5, 0.3593], ["C", 0.5, 0.8333, 0.3593], ["C", 0.5, 0.3333, 0.3593], ["C", 0.6667, 0.6667, 0.3593], ["C", 0.8333, 0.0, 0.3593], ["C", 0.6667, 0.1667, 0.3593], ["C", 0.8333, 0.5, 0.3593], ["C", 0.0, 0.8333, 0.3593], ["C", 0.0, 0.3333, 0.3593], ["H", 0.1667, 0.6667, 0.3363], ["H", 0.3333, 0.0, 0.3363], ["H", 0.1667, 0.1667, 0.3363], ["H", 0.3333, 0.5, 0.3363], ["H", 0.5, 0.8333, 0.3363], ["H", 0.5, 0.3333, 0.3363], ["H", 0.6667, 0.6667, 0.3363], ["H", 0.8333, 0.0, 0.3363], ["H", 0.6667, 0.1667, 0.3363], ["H", 0.8333, 0.5, 0.3363], ["H", 0.0, 0.8333, 0.3363], ["H", 0.0, 0.3333, 0.3363], ["Si", 0.9989, 0.501, 0.0013], ["Si", 0.1672, 0.8347, 0.0007], ["Si", 0.0021, 0.0008, 0.9968], ["Si", 0.1642, 0.3357, 0.0003], ["Si", 0.3317, 0.6675, 0.001], ["Si", 0.3342, 0.1696, 0.9994], ["Si", 0.5007, 0.5031, 1.0], ["Si", 0.6645, 0.8329, 0.9992], ["Si", 0.4978, 0.0008, 0.0003], ["Si", 0.6651, 0.3339, 0.0004], ["Si", 0.831, 0.6674, 0.0001], ["Si", 0.8325, 0.1679, 0.9995], ["C", 0.1662, 0.6676, 0.0141], ["C", 0.3328, 0.002, 0.0136], ["C", 0.1657, 0.1687, 0.0124], ["C", 0.3327, 0.501, 0.0133], ["C", 0.4991, 0.8342, 0.0133], ["C", 0.5001, 0.3364, 0.0133], ["C", 0.6655, 0.6686, 0.0136], ["C", 0.8334, 0.9996, 0.0118], ["C", 0.6651, 0.1667, 0.0132], ["C", 0.8323, 0.5005, 0.0135], ["C", 0.0002, 0.8347, 0.0127], ["C", 0.9983, 0.334, 0.0138], ["Si", 0.1666, 0.6668, 0.0545], ["Si", 0.3332, 0.0005, 0.0541], ["Si", 0.166, 0.1667, 0.0535], ["Si", 0.3333, 0.4999, 0.0541], ["Si", 0.5, 0.8334, 0.0541], ["Si", 0.4999, 0.334, 0.054], ["Si", 0.6664, 0.6672, 0.054], ["Si", 0.8336, 0.9994, 0.0532], ["Si", 0.6662, 0.1664, 0.054], ["Si", 0.8331, 0.4999, 0.0541], ["Si", 0.0001, 0.8341, 0.0536], ["Si", 0.9995, 0.333, 0.0542], ["C", 0.1667, 0.5, 0.0676], ["C", 0.3333, 0.8333, 0.0676], ["C", 0.1667, 1.0, 0.0676], ["C", 0.3333, 0.3333, 0.0676], ["C", 0.5, 0.6667, 0.0676], ["C", 0.5, 0.1667, 0.0676], ["C", 0.6667, 0.5, 0.0676], ["C", 0.8333, 0.8333, 0.0676], ["C", 0.6667, 1.0, 0.0676], ["C", 0.8333, 0.3333, 0.0676], ["C", 0.0, 0.6667, 0.0676], ["C", 0.0, 0.1667, 0.0676], ["Si", 0.1667, 0.5, 0.1083], ["Si", 0.3333, 0.8333, 0.1083], ["Si", 0.1667, 1.0, 0.1083], ["Si", 0.3333, 0.3333, 0.1083], ["Si", 0.5, 0.6667, 0.1083], ["Si", 0.5, 0.1667, 0.1083], ["Si", 0.6667, 0.5, 0.1083], ["Si", 0.8333, 0.8333, 0.1083], ["Si", 0.6667, 1.0, 0.1083], ["Si", 0.8333, 0.3333, 0.1083], ["Si", 0.0, 0.6667, 0.1083], ["Si", 0.0, 0.1667, 0.1083], ["C", 0.1667, 0.6667, 0.1219], ["C", 0.3333, 0.0, 0.1219], ["C", 0.1667, 0.1667, 0.1219], ["C", 0.3333, 0.5, 0.1219], ["C", 0.5, 0.8333, 0.1219], ["C", 0.5, 0.3333, 0.1219], ["C", 0.6667, 0.6667, 0.1219], ["C", 0.8333, 0.0, 0.1219], ["C", 0.6667, 0.1667, 0.1219], ["C", 0.8333, 0.5, 0.1219], ["C", 0.0, 0.8333, 0.1219], ["C", 0.0, 0.3333, 0.1219], ["Si", 0.1667, 0.6667, 0.1625], ["Si", 0.3333, 0.0, 0.1625], ["Si", 0.1667, 0.1667, 0.1625], ["Si", 0.3333, 0.5, 0.1625], ["Si", 0.5, 0.8333, 0.1625], ["Si", 0.5, 0.3333, 0.1625], ["Si", 0.6667, 0.6667, 0.1625], ["Si", 0.8333, 0.0, 0.1625], ["Si", 0.6667, 0.1667, 0.1625], ["Si", 0.8333, 0.5, 0.1625], ["Si", 0.0, 0.8333, 0.1625], ["Si", 0.0, 0.3333, 0.1625], ["C", 1.0, 0.5, 0.1759], ["C", 0.1667, 0.8333, 0.1759], ["C", 0.0, 0.0, 0.1759], ["C", 0.1667, 0.3333, 0.1759], ["C", 0.3333, 0.6667, 0.1759], ["C", 0.3333, 0.1667, 0.1759], ["C", 0.5, 0.5, 0.1759], ["C", 0.6667, 0.8333, 0.1759], ["C", 0.5, 1.0, 0.1759], ["C", 0.6667, 0.3333, 0.1759], ["C", 0.8333, 0.6667, 0.1759], ["C", 0.8333, 0.1667, 0.1759], ["Si", 1.0, 0.5, 0.2166], ["Si", 0.1667, 0.8333, 0.2166], ["Si", 0.0, 0.0, 0.2166], ["Si", 0.1667, 0.3333, 0.2166], ["Si", 0.3333, 0.6667, 0.2166], ["Si", 0.3333, 0.1667, 0.2166], ["Si", 0.5, 0.5, 0.2166], ["Si", 0.6667, 0.8333, 0.2166], ["Si", 0.5, 1.0, 0.2166], ["Si", 0.6667, 0.3333, 0.2166], ["Si", 0.8333, 0.6667, 0.2166], ["Si", 0.8333, 0.1667, 0.2166], ["C", 0.1667, 0.6667, 0.2302], ["C", 0.3333, 0.0, 0.2302], ["C", 0.1667, 0.1667, 0.2302], ["C", 0.3333, 0.5, 0.2302], ["C", 0.5, 0.8333, 0.2302], ["C", 0.5, 0.3333, 0.2302], ["C", 0.6667, 0.6667, 0.2302], ["C", 0.8333, 0.0, 0.2302], ["C", 0.6667, 0.1667, 0.2302], ["C", 0.8333, 0.5, 0.2302], ["C", 0.0, 0.8333, 0.2302], ["C", 0.0, 0.3333, 0.2302], ["H", 0.1667, 0.6667, 0.2532], ["H", 0.3333, 0.0, 0.2532], ["H", 0.1667, 0.1667, 0.2532], ["H", 0.3333, 0.5, 0.2532], ["H", 0.5, 0.8333, 0.2532], ["H", 0.5, 0.3333, 0.2532], ["H", 0.6667, 0.6667, 0.2532], ["H", 0.8333, 0.0, 0.2532], ["H", 0.6667, 0.1667, 0.2532], ["H", 0.8333, 0.5, 0.2532], ["H", 0.0, 0.8333, 0.2532], ["H", 0.0, 0.3333, 0.2532], ["O", 0.7486, 0.7594, 0.7084], ["O", 0.0139, 0.507, 0.9656], ["Nb", 0.1471, 0.4999, 0.9386], ["Nb", 0.6285, 0.3359, 0.9255], ["La", 0.6772, 0.1268, 0.7145], ["La", 0.2038, 0.1889, 0.9309], ["O", 0.462, 0.425, 0.6988], ["La", 0.2813, 0.4998, 0.694], ["O", 0.9293, 0.5156, 0.8541], ["O", 0.4246, 0.4886, 0.8134], ["O", 0.0554, 0.2767, 0.7876], ["Nb", 0.4938, 0.1518, 0.6514], ["O", 0.7806, 0.3521, 0.8055], ["O", 0.0256, 0.3843, 0.9079], ["O", 0.9366, 0.0746, 0.902], ["O", 0.8524, 0.1641, 0.6249], ["O", 0.6273, 0.6818, 0.7649], ["O", 0.4476, 0.165, 0.8064], ["O", 0.063, 0.3472, 0.7256], ["O", 0.0157, 0.0048, 0.9618], ["Nb", 0.9935, 0.8264, 0.7074], ["O", 0.3406, 0.1755, 0.9648], ["O", 0.8171, 0.9375, 0.8436], ["O", 0.9066, 0.6688, 0.8003], ["O", 0.6063, 0.369, 0.8523], ["O", 0.0527, 0.5455, 0.7705], ["O", 0.5253, 0.9935, 0.6724], ["O", 0.0498, 0.9517, 0.8284], ["O", 0.32, 0.5135, 0.9202], ["O", 0.3541, 0.1582, 0.6249], ["La", 0.8229, 0.1301, 0.8105], ["O", 0.3504, 0.6984, 0.6243], ["O", 0.1635, 0.6271, 0.6725], ["La", 0.7311, 0.0383, 0.9277], ["O", 0.8224, 0.6645, 0.9657], ["O", 0.8463, 0.6554, 0.6259], ["La", 0.4149, 0.1329, 0.8692], ["O", 0.7242, 0.6531, 0.8365], ["O", 0.6429, 0.3034, 0.6258], ["O", 0.3372, 0.1141, 0.6792], ["O", 0.8285, 0.9217, 0.7852], ["O", 0.476, 0.8247, 0.9192], ["O", 0.3167, 0.9232, 0.839], ["Nb", 0.0132, 0.1271, 0.7123], ["O", 0.6583, 0.8477, 0.6251], ["Nb", 0.3363, 0.8659, 0.937], ["O", 0.4837, 0.1465, 0.7365], ["O", 0.785, 0.4961, 0.9115], ["O", 0.4863, 0.99, 0.9646], ["O", 0.1738, 0.6758, 0.9206], ["O", 0.1606, 0.819, 0.6252], ["O", 0.5923, 0.8823, 0.7301], ["O", 0.4931, 0.7978, 0.8204], ["O", 0.8726, 0.1304, 0.6821], ["O", 0.303, 0.9791, 0.913], ["Nb", 0.5669, 0.2439, 0.7764], ["O", 0.1609, 0.3525, 0.9644], ["O", 0.2147, 0.1971, 0.7244], ["Nb", 0.4709, 0.9596, 0.8171], ["O", 0.9211, 0.6663, 0.6781], ["O", 0.7588, 0.3539, 0.749], ["Nb", 0.5052, 0.6575, 0.9367], ["O", 0.1939, 0.1382, 0.8766], ["Nb", 0.7625, 0.4865, 0.8322], ["Nb", 0.3979, 0.2335, 0.7117], ["O", 0.6138, 0.6807, 0.9054], ["La", 0.9632, 0.7228, 0.9287], ["Nb", 0.5051, 0.8336, 0.6481], ["O", 0.2339, 0.5402, 0.8589], ["O", 0.4957, 0.9995, 0.6224], ["Nb", 0.4843, 0.5008, 0.777], ["O", 0.1694, 0.8629, 0.711], ["O", 0.503, 0.5199, 0.9643], ["Nb", 0.9948, 0.0079, 0.8706], ["O", 0.6279, 0.1789, 0.9079], ["O", 0.9031, 0.6632, 0.7388], ["O", 0.9978, 0.0072, 0.6246], ["O", 0.6459, 0.8223, 0.9633], ["O", 0.8515, 0.0869, 0.7378], ["O", 0.1789, 0.8323, 0.9651], ["O", 0.6612, 0.3317, 0.9653], ["Nb", 0.7386, 0.8553, 0.7412], ["O", 0.0097, 0.9915, 0.6827], ["Nb", 0.045, 0.4346, 0.8674], ["Nb", 0.1237, 0.4198, 0.7623], ["O", 0.512, 0.5076, 0.6265], ["Nb", 0.8676, 0.5363, 0.7675], ["Nb", 0.0458, 0.6571, 0.6491], ["O", 0.4576, 0.3104, 0.9094], ["Nb", 0.8729, 0.8301, 0.8147], ["O", 0.6017, 0.0757, 0.7814], ["O", 0.6105, 0.0784, 0.8422], ["O", 0.3255, 0.5133, 0.755], ["O", 0.9681, 0.8423, 0.8858], ["O", 0.6534, 0.464, 0.7882], ["O", 0.3274, 0.6663, 0.9648], ["La", 0.498, 0.6433, 0.8547], ["O", 0.4437, 0.3272, 0.7575], ["O", 0.9963, 0.5001, 0.6241], ["O", 0.6037, 0.2805, 0.6819], ["O", 0.8325, 0.1729, 0.9648], ["La", 0.6609, 0.5768, 0.665], ["O", 0.9737, 0.9513, 0.7361], ["O", 0.1389, 0.2704, 0.6777], ["Nb", 0.9979, 0.153, 0.6484], ["O", 0.1422, 0.3103, 0.6247], ["O", 0.4962, 0.702, 0.6742], ["O", 0.9744, 0.2621, 0.8498]]}, "definitions": "The barrier for holes is the channel's valence edge less the insulator's, and that for electrons is the insulator's conduction edge less the channel's. By our own rule, the glass's valence edge passes over one filled level for every 20 anions, which in oxides usually puts it 0.2 to 0.7 eV under the highest, and with nitrogen can put it further. Its conduction edge passes over up to as many empty levels that are spread over fewer than ten atoms.", "run_times": ["r²SCAN and HSE06 on the channel's crystal (8 atoms): 8 s on 16 vCPUs (Intel Xeon).", "melt, quench and vibrations of the glass with PET-MAD, 6 runs (96 atoms): 1,632 to 2,655 s each on 4 vCPUs (AMD EPYC).", "r²SCAN relaxation of the glass in the DFT code, 6 runs (96 atoms): 173 to 681 s each on 16 vCPUs (AMD EPYC, Intel Xeon).", "levels of the glass in the DFT code, once with HSE06 and twice with dielectric-dependent PBE0, 6 runs (96 atoms): 316 to 1,322 s each on 16 vCPUs (AMD EPYC, Intel Xeon).", "melt and quench of the insulator on the channel with PET-MAD, 10 runs (276 atoms): 1,242 to 2,063 s each on 16 vCPUs (AMD EPYC).", "r²SCAN relaxation of the stack in the DFT code, 10 runs (372 atoms): 257 to 844 s each on 16 vCPUs (AMD EPYC, Intel Xeon)."]}